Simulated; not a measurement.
{"series": "H₂ molecules in amorphous In–Ga–Zn oxide (In:Ga:Zn = 2:2:1)", "what_changes": "the site", "about": "These values are gathered from the members' own records, and the series may have further members that aren't given here. A pair of members is compared in the methods that have both. The methods disagree on it if two put it in opposite orders, each by more than any stated margin, and it's otherwise too close to tell if one is within that margin. Signs are counted likewise. A percentage is null where the mean size is within the margin. Agreement between methods doesn't show that they're right.", "quantities": [{"quantity": "the formation energy at charge 0, where H₂ stays whole, in eV", "methods_and_checks": ["Plane-wave PAW DFT, in periodic amorphous cells of about 72 metal atoms that a learned potential quenched and r²SCAN relaxed. r²SCAN found the structures, and the hybrids are single points there. DD-PBE0 has 1/ε∞ of exact exchange, and HISS is a double range-separated hybrid. \"HSE06, relaxed\" is no single point, but has each structure converged again in HSE06. At each charge DFT relaxed starting structures about the site, and for a full shell that stayed there a learned potential proposed more. The lowest form at the site was taken, which needn't be the lowest in the cell. Where hops were searched, it then settled, step by step, into any lower minimum that it reaches with its electrons kept, either over less than 0.2 eV or, if that minimum is no hop away, by a way no higher than its lowest hop. Values are for the settled form unless they say otherwise. Only intact H₂ was searched, and a split pair may lie lower. Its turning is treated as a harmonic vibration, which is crude in a wide void. A formation energy has the Fermi level at the conduction edge, counts O from ½O₂ and H from ½H₂ at rest, and has Kumagai and Oba's correction for a charge's images. A level (q/q′) is the Fermi level at which those charges tie. Levels are counted from the same method's conduction edge in the perfect cell, with its atoms at rest, so a negative one is in the gap and a positive one in the band. A site that has no such form, as one that traps nothing, has no value. From each method's conduction edge, 29 levels lay on average 0.57 eV higher in r²SCAN than in the RPA with G₀W₀'s edge, and 0.40 higher in HSE06 (19 and 14% of G₀W₀'s gap). DD-PBE0's and HISS's differed from the RPA's by 2 and 5% of it (root mean squares), though their gaps are 17% wider. In a larger sample r²SCAN's offset from the RPA was about 60% greater in Ga₂O₃ than in In-rich films, and HSE06's 35% (from seven and eight levels), so both probably understate a fall in levels with Ga. Shallow forms may ionise in a larger cell, and are commonest in films with little Ga. We found no measured energy of H₂ in such a film, so that is unchecked. In crystalline ZnO, r²SCAN's harmonic H–H stretch was 1.4% under the one that measured lines imply."], "members": [{"member": "cell 1, site 76", "r²SCAN": 0.1, "HSE06": 0.22, "DD-PBE0": 0.21, "HISS": 0.16, "HSE06, relaxed": 0.22}, {"member": "cell 2, site 97", "r²SCAN": 0.11, "HSE06": 0.24, "DD-PBE0": 0.23, "HISS": 0.21, "HSE06, relaxed": 0.25}, {"member": "cell 3, site 99", "r²SCAN": 0.08, "HSE06": 0.21, "DD-PBE0": 0.2, "HISS": 0.18, "HSE06, relaxed": 0.21}, {"member": "cell 4, site 149", "r²SCAN": -0.1, "HSE06": -0.01, "DD-PBE0": -0.01, "HISS": -0.03, "HSE06, relaxed": 0.0}, {"member": "cell 5, site 74", "r²SCAN": 0.32, "HSE06": 0.42, "DD-PBE0": 0.4, "HISS": 0.33, "HSE06, relaxed": 0.43}, {"member": "cell 6, site 114", "note": "Its defect led to a lower form of the cell.", "r²SCAN": -0.02, "HSE06": 0.08, "DD-PBE0": 0.05, "HISS": -0.03, "HSE06, relaxed": 0.09}, {"member": "cell 7, site 131", "r²SCAN": 0.09, "HSE06": 0.25, "DD-PBE0": 0.24, "HISS": 0.26, "HSE06, relaxed": 0.25}, {"member": "cell 8, site 142", "r²SCAN": 0.12, "HSE06": 0.24, "DD-PBE0": 0.23, "HISS": 0.19, "HSE06, relaxed": 0.24}], "agreement": {"margin": 0.05, "all methods": {"on_each_member's_sign": {"agree": 6, "disagree": 0, "too_close_to_tell": 2}, "on_each_pair's_order": {"agree": 17, "disagree": 0, "too_close_to_tell": 11}}, "HSE06 against r²SCAN": {"on_each_member's_sign": {"agree": 6, "disagree": 0, "too_close_to_tell": 2}, "on_each_pair's_order": {"agree": 18, "disagree": 0, "too_close_to_tell": 10}, "mean_difference": 0.119, "mean_absolute_difference_as_percent_of_the_mean_size": 101.1, "mean_absolute_difference_in_changes_between_members_as_percent_of_their_mean_size": 19.5}, "DD-PBE0 against r²SCAN": {"on_each_member's_sign": {"agree": 6, "disagree": 0, "too_close_to_tell": 2}, "on_each_pair's_order": {"agree": 18, "disagree": 0, "too_close_to_tell": 10}, "mean_difference": 0.106, "mean_absolute_difference_as_percent_of_the_mean_size": 90.4, "mean_absolute_difference_in_changes_between_members_as_percent_of_their_mean_size": 22.7}, "HISS against r²SCAN": {"on_each_member's_sign": {"agree": 6, "disagree": 0, "too_close_to_tell": 2}, "on_each_pair's_order": {"agree": 17, "disagree": 0, "too_close_to_tell": 11}, "mean_difference": 0.0713, "mean_absolute_difference_as_percent_of_the_mean_size": 62.8, "mean_absolute_difference_in_changes_between_members_as_percent_of_their_mean_size": 48.9}, "HSE06, relaxed against r²SCAN": {"on_each_member's_sign": {"agree": 6, "disagree": 0, "too_close_to_tell": 2}, "on_each_pair's_order": {"agree": 18, "disagree": 0, "too_close_to_tell": 10}, "mean_difference": 0.124, "mean_absolute_difference_as_percent_of_the_mean_size": 105.3, "mean_absolute_difference_in_changes_between_members_as_percent_of_their_mean_size": 16.8}}}, {"quantity": "the barrier of the lowest hop found at charge 0 (H₂ moves to another place), in eV", "methods_and_checks": ["Plane-wave PAW DFT, in periodic amorphous cells of about 72 metal atoms that a learned potential quenched and r²SCAN relaxed. r²SCAN found the structures, and the hybrids are single points there. DD-PBE0 has 1/ε∞ of exact exchange, and HISS is a double range-separated hybrid. \"HSE06, relaxed\" is no single point, but has each structure converged again in HSE06. At each charge DFT relaxed starting structures about the site, and for a full shell that stayed there a learned potential proposed more. The lowest form at the site was taken, which needn't be the lowest in the cell. Where hops were searched, it then settled, step by step, into any lower minimum that it reaches with its electrons kept, either over less than 0.2 eV or, if that minimum is no hop away, by a way no higher than its lowest hop. Values are for the settled form unless they say otherwise. Only intact H₂ was searched, and a split pair may lie lower. Its turning is treated as a harmonic vibration, which is crude in a wide void. A hop moves an O or H by over 1.5 Å to another site, or changes what an H is bonded to. It keeps any trapped electrons at every minimum and saddle on its way, and in r²SCAN has a barrier back of at least 0.15 eV. Its barrier is r²SCAN's highest saddle over the start, with no zero-point energy or correction for images. Where it has several, those within 0.1 eV of that one were tested too, and some lower ones, as where its prefactor is large. Its rate adds the waiting time over any of them that lengthens the wait by a quarter or more in some method. An untested one may still be the slowest. A rate is along that one way, and counts no time in any minimum but the start. A hop's end may fall further. A single hop may be undone, so these aren't the activation energies of diffusion. A hop is a site's lowest of its sort in r²SCAN, even where the defect would sooner ionise. A site has no value where none of that sort was converged, and may have none where its search suggests a lower one, so those that have one needn't be typical. Nor has it one in a method in which the hop is shallow, with a filled level at its start or a counted saddle over the conduction edge or within 0.3 eV of it. Against the RPA at the same structures, 36 barriers of defects with H were on average 12% lower in r²SCAN, and 7 to 8% in HSE06 and DD-PBE0, while HISS's scattered by 12%. For 24 of bare vacancies, the root mean square difference was 5% in HSE06 and DD-PBE0, 10% in r²SCAN and 14% in HISS. Converged again in cells eight times as large, in r²SCAN at the lower cutoff, 61 barriers moved by 0.10 eV (root mean square; 12% of their mean), and most where the defect rearranges the film widely. Nine more had saddles whose filled level lay over r²SCAN's conduction edge or within 0.3 eV of it, and at least four of those ionised. Even with their electrons kept at the defect, the nine fell by 25% on average (17% in HSE06 at those structures), and two by over 75%. We found no measured barrier or rate that is known to be this defect's, so these values are unchecked. Models of films' anneals and transistors' drift that were built on like calculations have missed their tests against measurements."], "members": [{"member": "cell 1, site 76", "r²SCAN": 0.5, "HSE06": 0.58, "DD-PBE0": 0.59, "HISS": 0.65, "HSE06, relaxed": 0.56}, {"member": "cell 3, site 99", "r²SCAN": 0.7, "HSE06": 0.64, "DD-PBE0": 0.63, "HISS": 0.59, "HSE06, relaxed": 0.65}, {"member": "cell 4, site 149", "r²SCAN": 0.69, "HSE06": 0.68, "DD-PBE0": 0.67, "HISS": 0.63, "HSE06, relaxed": 0.68}, {"member": "cell 5, site 74", "r²SCAN": 0.41, "HSE06": 0.45, "DD-PBE0": 0.46, "HISS": 0.51, "HSE06, relaxed": 0.46}, {"member": "cell 6, site 114", "note": "Its defect led to a lower form of the cell.", "r²SCAN": 0.78, "HSE06": 0.73, "DD-PBE0": 0.73, "HISS": 0.69}, {"member": "cell 7, site 131", "r²SCAN": 0.83, "HSE06": 0.8, "DD-PBE0": 0.8, "HISS": 0.82, "HSE06, relaxed": 0.8}, {"member": "cell 8, site 142", "r²SCAN": 0.6, "HSE06": 0.57, "DD-PBE0": 0.57, "HISS": 0.58, "HSE06, relaxed": 0.58}], "agreement": {"margin": 0.05, "all methods": {"on_each_member's_sign": {"agree": 7, "disagree": 0}, "on_each_pair's_order": {"agree": 12, "disagree": 2, "too_close_to_tell": 7}}, "HSE06 against r²SCAN": {"on_each_member's_sign": {"agree": 7, "disagree": 0}, "on_each_pair's_order": {"agree": 17, "disagree": 0, "too_close_to_tell": 4}, "mean_difference": -0.00857, "mean_absolute_difference_as_percent_of_the_mean_size": 6.7, "mean_absolute_difference_in_changes_between_members_as_percent_of_their_mean_size": 32.3}, "DD-PBE0 against r²SCAN": {"on_each_member's_sign": {"agree": 7, "disagree": 0}, "on_each_pair's_order": {"agree": 17, "disagree": 0, "too_close_to_tell": 4}, "mean_difference": -0.00857, "mean_absolute_difference_as_percent_of_the_mean_size": 7.5, "mean_absolute_difference_in_changes_between_members_as_percent_of_their_mean_size": 35.9}, "HISS against r²SCAN": {"on_each_member's_sign": {"agree": 7, "disagree": 0}, "on_each_pair's_order": {"agree": 13, "disagree": 2, "too_close_to_tell": 6}, "mean_difference": -0.00571, "mean_absolute_difference_as_percent_of_the_mean_size": 12.0, "mean_absolute_difference_in_changes_between_members_as_percent_of_their_mean_size": 63.0}, "HSE06, relaxed against r²SCAN": {"on_each_member's_sign": {"agree": 6, "disagree": 0}, "on_each_pair's_order": {"agree": 13, "disagree": 0, "too_close_to_tell": 2}, "mean_difference": 0.0, "mean_absolute_difference_as_percent_of_the_mean_size": 5.9, "mean_absolute_difference_in_changes_between_members_as_percent_of_their_mean_size": 28.7}}}, {"quantity": "the barrier of the lowest hop found at charge 0 (from H₂ to one H on metal and a hydroxyl), in eV", "methods_and_checks": ["Plane-wave PAW DFT, in periodic amorphous cells of about 72 metal atoms that a learned potential quenched and r²SCAN relaxed. r²SCAN found the structures, and the hybrids are single points there. DD-PBE0 has 1/ε∞ of exact exchange, and HISS is a double range-separated hybrid. \"HSE06, relaxed\" is no single point, but has each structure converged again in HSE06. At each charge DFT relaxed starting structures about the site, and for a full shell that stayed there a learned potential proposed more. The lowest form at the site was taken, which needn't be the lowest in the cell. Where hops were searched, it then settled, step by step, into any lower minimum that it reaches with its electrons kept, either over less than 0.2 eV or, if that minimum is no hop away, by a way no higher than its lowest hop. Values are for the settled form unless they say otherwise. Only intact H₂ was searched, and a split pair may lie lower. Its turning is treated as a harmonic vibration, which is crude in a wide void. A hop moves an O or H by over 1.5 Å to another site, or changes what an H is bonded to. It keeps any trapped electrons at every minimum and saddle on its way, and in r²SCAN has a barrier back of at least 0.15 eV. Its barrier is r²SCAN's highest saddle over the start, with no zero-point energy or correction for images. Where it has several, those within 0.1 eV of that one were tested too, and some lower ones, as where its prefactor is large. Its rate adds the waiting time over any of them that lengthens the wait by a quarter or more in some method. An untested one may still be the slowest. A rate is along that one way, and counts no time in any minimum but the start. A hop's end may fall further. A single hop may be undone, so these aren't the activation energies of diffusion. A hop is a site's lowest of its sort in r²SCAN, even where the defect would sooner ionise. A site has no value where none of that sort was converged, and may have none where its search suggests a lower one, so those that have one needn't be typical. Nor has it one in a method in which the hop is shallow, with a filled level at its start or a counted saddle over the conduction edge or within 0.3 eV of it. Against the RPA at the same structures, 36 barriers of defects with H were on average 12% lower in r²SCAN, and 7 to 8% in HSE06 and DD-PBE0, while HISS's scattered by 12%. For 24 of bare vacancies, the root mean square difference was 5% in HSE06 and DD-PBE0, 10% in r²SCAN and 14% in HISS. Converged again in cells eight times as large, in r²SCAN at the lower cutoff, 61 barriers moved by 0.10 eV (root mean square; 12% of their mean), and most where the defect rearranges the film widely. Nine more had saddles whose filled level lay over r²SCAN's conduction edge or within 0.3 eV of it, and at least four of those ionised. Even with their electrons kept at the defect, the nine fell by 25% on average (17% in HSE06 at those structures), and two by over 75%. We found no measured barrier or rate that is known to be this defect's, so these values are unchecked. Models of films' anneals and transistors' drift that were built on like calculations have missed their tests against measurements."], "members": [{"member": "cell 1, site 76", "r²SCAN": 0.66, "HSE06": 0.68, "DD-PBE0": 0.71, "HISS": 0.84, "HSE06, relaxed": 0.69}, {"member": "cell 2, site 97", "r²SCAN": 0.46, "HSE06": 0.47, "DD-PBE0": 0.49, "HISS": 0.58, "HSE06, relaxed": 0.48}, {"member": "cell 3, site 99", "r²SCAN": 0.83, "HSE06": 0.83, "DD-PBE0": 0.85, "HISS": 0.91, "HSE06, relaxed": 0.84}, {"member": "cell 4, site 149", "r²SCAN": 0.61, "HSE06": 0.59, "DD-PBE0": 0.59, "HISS": 0.65, "HSE06, relaxed": 0.59}, {"member": "cell 5, site 74", "r²SCAN": 0.27, "HSE06": 0.26, "DD-PBE0": 0.26, "HISS": 0.25, "HSE06, relaxed": 0.27}, {"member": "cell 6, site 114", "note": "Its defect led to a lower form of the cell.", "r²SCAN": 0.47, "HSE06": 0.54, "DD-PBE0": 0.57, "HISS": 0.69, "HSE06, relaxed": 0.55}, {"member": "cell 7, site 131", "r²SCAN": 1.08, "HSE06": 1.08, "DD-PBE0": 1.08, "HISS": 1.13, "HSE06, relaxed": 1.07}, {"member": "cell 8, site 142", "r²SCAN": 1.11, "HSE06": 1.12, "DD-PBE0": 1.15, "HISS": 1.31, "HSE06, relaxed": 1.13}], "agreement": {"margin": 0.05, "all methods": {"on_each_member's_sign": {"agree": 8, "disagree": 0}, "on_each_pair's_order": {"agree": 24, "disagree": 0, "too_close_to_tell": 4}}, "HSE06 against r²SCAN": {"on_each_member's_sign": {"agree": 8, "disagree": 0}, "on_each_pair's_order": {"agree": 24, "disagree": 0, "too_close_to_tell": 4}, "mean_difference": 0.01, "mean_absolute_difference_as_percent_of_the_mean_size": 2.6, "mean_absolute_difference_in_changes_between_members_as_percent_of_their_mean_size": 8.1}, "DD-PBE0 against r²SCAN": {"on_each_member's_sign": {"agree": 8, "disagree": 0}, "on_each_pair's_order": {"agree": 24, "disagree": 0, "too_close_to_tell": 4}, "mean_difference": 0.0262, "mean_absolute_difference_as_percent_of_the_mean_size": 4.9, "mean_absolute_difference_in_changes_between_members_as_percent_of_their_mean_size": 12.6}, "HISS against r²SCAN": {"on_each_member's_sign": {"agree": 8, "disagree": 0}, "on_each_pair's_order": {"agree": 24, "disagree": 0, "too_close_to_tell": 4}, "mean_difference": 0.109, "mean_absolute_difference_as_percent_of_the_mean_size": 16.6, "mean_absolute_difference_in_changes_between_members_as_percent_of_their_mean_size": 28.8}, "HSE06, relaxed against r²SCAN": {"on_each_member's_sign": {"agree": 8, "disagree": 0}, "on_each_pair's_order": {"agree": 24, "disagree": 0, "too_close_to_tell": 4}, "mean_difference": 0.0162, "mean_absolute_difference_as_percent_of_the_mean_size": 3.5, "mean_absolute_difference_in_changes_between_members_as_percent_of_their_mean_size": 9.6}}}]}